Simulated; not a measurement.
{"property": "capture of carriers at a defect's level", "host": "zinc-blende GaAs", "formula": "GaAs", "space_group": "F-43m", "defect": "Zn on a site of Ga next to a vacancy of Ga", "symbol": "Zn_Ga–v_Ga", "level": "(-2/-3)", "series": ["Capture at the levels of Zn_Ga–v_Ga in zinc-blende GaAs", "Capture at the (-2/-3) level of Zn_Ga in zinc-blende GaAs, alone and with a neighbouring defect", "Capture at the (-2/-3) level of v_Ga in zinc-blende GaAs, alone and with a neighbouring defect"], "method": "Every value is calculated by DFT, and not measured, in our plane-wave PAW DFT code. Each is under its method's name: the screened hybrid HSE06; DD-r²SCAN, which is r²SCAN with a share of 1/ε∞ = 0.086 of unscreened exact exchange; the middle-range hybrid HISS; or plain r²SCAN, whose gap is too narrow. The cell has 216 sites, on r²SCAN's lattice, with one mean-value k-point and smooth cutoffs centred on 300 eV (HSE06 and HISS) and 360 eV (DD-r²SCAN and r²SCAN). The defect's runs and the band edges take large frozen cores for As. Each charge's start came from a search of many sites, shapes and spins in r²SCAN and HSE06, on an earlier build. HSE06 relaxed those starts. To find two states that a downhill path joins, one charge's structure is then given the other charge and relaxed. Each method relaxed both states at those spins, and followed each along the line through the minima, with closed shells kept unpolarised. Lower electronic states were searched for at both minima's structures, and not at the other points. The points take a looser SCF tolerance than the default, which moved a test's energy by under 0.2 meV. Where the carrier leaves its orbital on the defect, the difference of the two curves is extended as a straight line. Levels have Kumagai and Oba's correction (Phys. Rev. B 89, 195205), and count from that method's own band edges. The ions beyond the cell are added, as a second vibration that a point charge displaces, to the relaxation energies, Huang–Rhys factors, light, barriers and cross-sections. Cross-sections follow Alkauskas, Yan and Van de Walle (Phys. Rev. B 90, 075202), on each method's anharmonic curves. All take HSE06's electron–phonon coupling with the bands within 26 meV of the edge, uncorrected for the cell's charge, and a point charge's Sommerfeld factor at HSE06's harmonic mean mass. That analysis is by our own code. There is no spin–orbit coupling, dispersion term, vibrational entropy or narrowing of the gap by vibrations.", "lab_check": {"result": "This kind missed most of the marks that were set before it was compared with measurements. Only its levels passed. The figures are HSE06's, mostly for Si, Ge and GaN, and no gate oxide or silicon nitride was checked.", "levels": "Passed in HSE06 and DD-r²SCAN, and missed in the other two. 55 of 57 were found, and missed by 0.13 eV on average (10% of the gap), and by up to 0.67. DD-r²SCAN's missed by 0.13, HISS's by 0.18 and r²SCAN's by 0.28. Differences within a host missed by 0.14 eV, which is 90% of their mean size, though those over 0.2 eV had the right sign in 93% of pairs. The only three in oxides (Ga₂O₃ and ZnO) were all about 0.4 eV too shallow (34 to 71% of their depth). HSE06's gaps of GaN and AlN are 8% too narrow, and the other hybrids' 5 to 16% too wide. Oxides' gaps may be further off.", "relaxation_energies": "Missed. 20 were too large by 0.17 eV on average (53% of the measured mean), as an offset and not a factor, and the other hybrids' were larger still. In GaN about 0.07 eV of that comes from how the measured ones are defined. Changes within a host were good to 28%, and those over 0.1 eV had the right sign in 96% of pairs. Ten phonon energies were 37% too low, largely as they leave out the ions beyond the cell.", "light": "Missed. All 16 energies were too low, by 0.45 eV on average (17%; DD-r²SCAN's missed by 12% and HISS's by 11%) and by up to 1.3 in ZnO, though changes over 0.2 eV within a host all had the right sign. Ten widths in GaN were within 11% on average, but their order was unreliable.", "cross_sections": "Missed badly. 30 of 44 got a value. The 16 that release under three times their relaxation energy were off by a median factor of 10, and by up to 10⁵. The other 14 were off by a median factor of about 6,000, and by up to 10¹⁰ or more, nearly all too low, as were all 7 at attractive centres.", "barriers": "Missed. The cross-sections' own had a value for only 11, which missed by 0.02 eV on average, or as much as their size. Of the 16 classical barriers on the curves, 8 were under 0.1 eV, and the rest were 0.12 to 2.3 eV. So a high barrier or a small cross-section here doesn't show that the real capture is slow."}, "known_error": "A random sample, of 69 levels of 25 defects, was repeated in HSE06 in a cell about twice as large, at one k-point. In gaps over 2 eV the levels moved by 0.3% of the gap on average, the relaxation energies by 1.5% of their mean and the barriers by 5% of theirs. In narrower gaps those were 1.3%, 7% and 27%, the last mostly in a few cases. Cross-sections typically moved under twofold, but at worst by over 10⁵ (in Ge). By the later, fuller set of those repeats, about one in nine distances between the minima, and one in seven Huang–Rhys factors, moved by 10% or more. Searching 26 crossings in all coordinates changed their barriers by about 20% of their mean, and lowered 5 by over 0.1 eV. In a small cell, VASP's HSE06 repeated 172 sums of the two relaxation energies to 0.3% of their mean in the wider gaps, and to 0.5% in the narrower. In one more it ended in another electronic state, and was 55% higher. A barrier that rests on an extended curve is rough. Searching 61 defects again, with three times the random moves, found a lower state at 7 of their 183 stable charges (4%).", "definitions": "Q is the mass-weighted distance along the straight line from the higher charge's minimum (x = 0) to the lower's (x = 1). A charge's relaxation energy is its energy at the other's structure above its own minimum. Its phonon energy is from the cell's curvature along Q about that minimum, and its Huang–Rhys factor counts the phonons in its relaxation. A barrier on the curves is the least classical energy at which the two states meet, with the carrier at its band's edge. Tunnelling or a crossing off the line can make a real activation energy far lower, and a repulsive centre's field adds to it. Marcus's is (released − λ)²/4λ, for the mean relaxation energy λ, where the two are within twofold. A capture is inverted if it releases more than the final charge's relaxation energy. Light's energies are vertical ones, between the level and that band's edge. They're given where they lie in the gap and both charges keep the carrier on the defect, and don't show that it glows. A width is at half height, for a Gaussian. It takes one vibration along the line for all those in the cell, and so is narrower than they would give wherever soft and stiff ones both take part. A cross-section is for direct capture by many phonons alone, into one final structure, and is the coefficient over √(3kT/m), with the density-of-states mass. It leaves out capture through excited or hydrogen-like states, other vibrations, Auger capture and light, so a real one can be far larger. The carrier is taken to be in its band, though many oxides trap holes by themselves. A host's atom between the sites, with an empty site beside it, has sometimes just swung aside by about 1 Å, with its bonds whole. A small v is a vacancy.", "notes_with_values_in_HSE06_unless_they_name_another_method": ["Some of these results are doubtful; see the notes after them."], "band_gap_eV": {"HSE06": 1.35, "DD-r²SCAN": 1.35, "HISS": 1.72, "r²SCAN": 0.96}, "level_above_valence_band_eV": {"HSE06": 0.72, "DD-r²SCAN": 0.56, "HISS": 0.76, "r²SCAN": 0.46}, "distance_between_the_minima_u½Å": {"HSE06": 9.85, "DD-r²SCAN": 9.68, "HISS": 10.7, "r²SCAN": 1.94}, "longest_move_of_an_atom_Å": {"HSE06": 0.87, "DD-r²SCAN": 0.87, "HISS": 0.97, "r²SCAN": 0.12}, "part_of_each_relaxation_energy_from_ions_beyond_the_cell_eV": 0.01, "states": [{"charge": -2, "net_spin_μB": 0, "structure_in_HSE06": "One Zn lies 0.31 Å from a 4-fold site of Ga, with 3 As at 2.39 to 2.42 Å. A 4-fold site of Ga is empty, 4.22 Å from the Zn. Of the host's other atoms, these have drawn together: As–As from 4.01 to 2.68 Å.", "relaxation_energy_eV": {"HSE06": 0.24, "DD-r²SCAN": 0.07, "HISS": 0.31, "r²SCAN": 0.05}, "phonon_energy_meV": {"HSE06": 12, "DD-r²SCAN": 11, "HISS": 14, "r²SCAN": 9}, "Huang_Rhys_factor": {"HSE06": 18.0, "DD-r²SCAN": 5.1, "HISS": 22.0, "r²SCAN": 4.2}}, {"charge": -3, "net_spin_μB": 1, "structure_in_HSE06": "One Zn lies on a 4-fold site of Ga, with 4 As at 2.44 to 2.48 Å. A 4-fold site of Ga is empty, 3.96 Å from the Zn.", "relaxation_energy_eV": {"HSE06": 0.89, "DD-r²SCAN": 0.92, "HISS": 1.1, "r²SCAN": 0.06}, "phonon_energy_meV": {"HSE06": 14, "DD-r²SCAN": 15, "HISS": 15, "r²SCAN": 10}, "Huang_Rhys_factor": {"HSE06": 62.0, "DD-r²SCAN": 62.0, "HISS": 73.0, "r²SCAN": 4.7}}], "electron_capture": {"reaction": "Zn_Ga–v_Ga(-2) + e⁻ → Zn_Ga–v_Ga(-3)", "centre": "repulsive", "energy_released_eV": {"HSE06": 0.63, "DD-r²SCAN": 0.78, "HISS": 0.96, "r²SCAN": 0.5}, "barrier_on_the_curves_eV": {"HSE06": 0.03, "DD-r²SCAN": 0.01, "HISS": 0.01, "r²SCAN": 0.5}, "Marcus's_barrier_eV": {"r²SCAN": 0.91}, "emitted_light_eV": {"r²SCAN": 0.44}, "its_width_at_0_K_eV": {"r²SCAN": 0.07}, "absorbed_light_that_frees_the_carrier_eV": {"HSE06": 0.87, "DD-r²SCAN": 0.85, "HISS": 1.26, "r²SCAN": 0.54}, "doubts_on_the_cross_section": "In HSE06 the curves cross close to the minimum at which the coupling was taken, where a coupling that is linear in the move vanishes, so the cross-section may be off tenfold or more, mostly by being too small.", "direct_multiphonon_cross_section_at_300_K_cm²": {"HSE06": 5.5e-17}, "in_HSE06": {"coupling_eV_per_u½Å": 0.022, "coupling_taken_at": "Zn_Ga–v_Ga(-2)", "Sommerfeld_factor_at_300_K": 0.064, "coefficient_at_300_K_cm³_per_s": 2.6e-09, "cross_section_cm²": {"150 K": 1.2e-17, "450 K": 8.6e-17}, "its_activation_energy_near_300_K_eV": 0.04}}, "hole_capture": {"reaction": "Zn_Ga–v_Ga(-3) + h⁺ → Zn_Ga–v_Ga(-2)", "centre": "attractive", "energy_released_eV": {"HSE06": 0.72, "DD-r²SCAN": 0.56, "HISS": 0.76, "r²SCAN": 0.46}, "barrier_on_the_curves_eV": {"HSE06": "not found, as the level stops moving", "DD-r²SCAN": "not found, as the level stops moving", "HISS": "not found, as the level stops moving", "r²SCAN": "not found, as the level stops moving"}, "Marcus's_barrier_eV": {"r²SCAN": 0.78}, "emitted_light_eV": {"HSE06": 0.48, "DD-r²SCAN": 0.5, "HISS": 0.45, "r²SCAN": 0.42}, "its_width_at_0_K_eV": {"r²SCAN": 0.06}, "absorbed_light_that_frees_the_carrier_eV": {"r²SCAN": 0.52}, "no_cross_section": "The curves give none."}, "agreement_between_methods": {"the_level_lies": {"in the gap's upper half": "HSE06", "in the gap's lower half": "DD-r²SCAN, HISS and r²SCAN"}, "the_electron's_capture_is": {"not inverted": "HSE06, DD-r²SCAN and HISS", "inverted": "r²SCAN"}, "the_hole's_capture_is": {"inverted": "HSE06, DD-r²SCAN, HISS and r²SCAN"}, "range_of_λ_among_the_hybrids_as_percent_of_its_mean": 36}, "atoms_in_HSE06": {"orbital_that_takes_the_carrier": "By Löwdin's projections at x = 0.5 and one k-point, which can make like atoms differ, it has 35% on As1 (mostly p) and 18% on As2 (mostly p), and 11% on the half of the atoms that is furthest from the defect.", "bonds_and_near_distances_that_change_most_Å_from_-2_to_-3": ["As1–As2 2.677 → 3.712", "As1–Zn1 3.418 → 2.459", "As1–As3 3.301 → 3.720", "As1–As4 3.329 → 3.736", "As2–Ga1 2.646 → 2.445", "As2–As3 3.653 → 3.537", "As1–Ga2 2.513 → 2.425", "As1–Ga3 2.507 → 2.423", "Ga1–As8 2.550 → 2.490"], "shortest_distances_between_a_vacancy's_neighbours_Å": ["As–As 2.68 → 3.71 (4.01 in the perfect crystal)", "As–As 3.30 → 3.72 (4.01 in the perfect crystal)", "As–As 3.33 → 3.74 (4.01 in the perfect crystal)", "As–As 3.62 → 3.53 (4.01 in the perfect crystal)", "As–As 3.65 → 3.54 (4.01 in the perfect crystal)", "As–As 3.68 → 3.57 (4.01 in the perfect crystal)"], "columns": "atom | place at x = 0, in Å from the defect's middle | move to x = 1, in Å | moments at x = 0 and 1, in μB | Bader charges likewise", "nearest_atoms": ["Zn1 | -0.11 1.49 1.49 | 0.16 -0.18 -0.18 | 0.00 0.04 | 0.59 0.59", "As1 | 1.35 -0.69 -0.70 | 0.16 0.60 0.61 | 0.00 0.55 | -0.33 -0.55", "As2 | 1.61 -2.57 -2.58 | -0.22 -0.13 -0.14 | 0.00 0.04 | -0.56 -0.63", "As3 | -1.17 -0.22 -2.78 | 0.05 0.00 0.06 | 0.00 0.01 | -0.67 -0.64", "As4 | -1.19 -2.79 -0.22 | 0.05 0.07 0.01 | 0.00 0.02 | -0.67 -0.64", "As5 | -1.32 -0.15 2.74 | -0.01 0.05 0.00 | 0.00 0.00 | -0.82 -0.82", "As6 | -1.32 2.74 -0.15 | 0.00 0.00 0.05 | 0.00 0.00 | -0.82 -0.82", "As7 | 1.54 2.74 2.74 | -0.03 -0.02 -0.02 | 0.00 0.05 | -0.82 -0.79", "Ga1 | 0.08 -4.10 -4.11 | 0.11 -0.12 -0.12 | 0.00 0.02 | 0.79 0.77", "Ga2 | 2.87 -1.52 1.12 | 0.06 0.02 0.16 | 0.00 0.02 | 0.73 0.78", "Ga3 | 2.87 1.13 -1.53 | 0.06 0.16 0.02 | 0.00 0.03 | 0.73 0.78", "As8 | 1.50 -5.60 -5.60 | 0.02 -0.11 -0.11 | 0.00 0.01 | -0.81 -0.82"]}, "curves_in_HSE06": {"columns": "x | Q in u½Å | the cell's energy in eV above its own minimum, of Zn_Ga–v_Ga(-2) | of Zn_Ga–v_Ga(-3). Brackets mark a point that the curve leaves out, as one charge's electrons are changing their state there or before it, and a dash one that wasn't obtained.", "points": ["-0.74 | -7.26 | 2.677 | –", "-0.60 | -5.92 | 1.463 | –", "-0.44 | -4.36 | 0.633 | (2.008)", "-0.34 | -3.32 | 0.316 | (1.636)", "0.00 | 0.00 | 0.000 | 0.879", "0.12 | 1.23 | 0.022 | 0.688", "0.25 | 2.46 | 0.069 | 0.529", "0.38 | 3.69 | 0.123 | 0.397", "0.50 | 4.92 | 0.167 | 0.285", "0.62 | 6.16 | 0.195 | 0.187", "0.75 | 7.39 | 0.205 | 0.099", "0.88 | 8.62 | 0.207 | 0.030", "1.00 | 9.85 | 0.222 | 0.000", "1.28 | 12.65 | 0.491 | 0.259", "1.42 | 13.94 | 0.842 | 0.636", "1.58 | 15.55 | 1.595 | 1.440", "1.73 | 17.07 | 2.735 | 2.638"]}, "host_crystal": {"primitive_cell_Å": ["2.8340 -2.8341 0.0000", "-2.8340 0.0000 -2.8340", "2.8340 2.8341 0.0000"], "supercell_matrix": [[3, 6, 3], [3, 0, 3], [3, 0, -3]], "nearest_image_Å": 17, "means_over_directions_in_r²SCAN": {"optical_permittivity": 11.67, "static_permittivity": 13.6, "mean_longitudinal_optical_phonon_meV": 36}, "masses_of_one_band_and_valley_in_HSE06": {"electron": {"density_of_states": 0.061, "harmonic_mean": 0.061}, "hole": {"density_of_states": 0.58, "harmonic_mean": 0.13}}}, "notes_on_the_results": {"notes_with_values_in_HSE06_unless_they_name_another_method": ["The search for starts, in HSE06 or r²SCAN, met a state well under its own lowest Zn_Ga–v_Ga(-2), at this charge or another, in which the host had rearranged further or another defect had formed. That state wasn't taken as a start.", "In the search for starts Zn_Ga–v_Ga(-2) had another spin within 0.1 eV, so its spin is undecided.", "In r²SCAN the search's lowest Zn_Ga–v_Ga(-2) had a net spin of 2 μB, but that method's values here are at HSE06's spin.", "At the other charge's structure Zn_Ga–v_Ga(-2) has a lower electronic state than the one whose values are given: by 0.05 eV in HSE06 (net spin 0 μB), 0.09 eV in DD-r²SCAN (net spin 2 μB) and 0.17 eV in HISS (net spin 0 μB).", "In the search for starts this pair at -2 and -3 lay above its separated parts at every Fermi level, so there it isn't bound, and would last only while they can't move.", "In HSE06, DD-r²SCAN, HISS and r²SCAN the level stops moving along the line before it reaches the valence band. An excited state, which an extended curve may follow, or other motions could still take it there, so this doesn't show that holes are captured slowly.", "In HSE06, DD-r²SCAN and HISS an atom moves by over 0.6 Å, so one straight vibration describes the change only roughly.", "In r²SCAN an atom ended over 0.25 Å from its start, so the values are for another structure than HSE06's.", "In this host bonds that should be equal can come out slightly unequal. "]}, "run_times": ["HSE06 relaxation and search for lower electronic states in our DFT code, 3 runs (215 atoms): 24 to 46 s each on one H100.", "HSE06 in our DFT code: both charges' relaxations, the points of both curves, and the searches for lower electronic states (215 atoms): 309 s on one H100.", "HSE06 relaxation of the perfect supercell, and band edges in the primitive cell, in our DFT code (216 atoms): 13 s on one H200.", "HSE06 electron–phonon couplings with the band edges in our DFT code (215 atoms): 194 s on one H100.", "DD-r²SCAN in our DFT code: both charges' relaxations, the points of both curves, and the searches for lower electronic states (215 atoms): 436 s on one H100.", "DD-r²SCAN relaxation of the perfect supercell, and band edges in the primitive cell, in our DFT code (216 atoms): 17 s on one H100.", "HISS in our DFT code: both charges' relaxations, the points of both curves, and the searches for lower electronic states (215 atoms): 413 s on one H100.", "HISS relaxation of the perfect supercell, and band edges in the primitive cell, in our DFT code (216 atoms): 24 s on one H100.", "r²SCAN in our DFT code: both charges' relaxations, the points of both curves, and the searches for lower electronic states (215 atoms): 2,110 s on 32 vCPUs (AMD EPYC 9755).", "r²SCAN relaxation of the perfect supercell, and band edges in the primitive cell, in our DFT code (216 atoms): 34 s on 32 vCPUs (AMD EPYC)."]}